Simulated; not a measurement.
{"formula": "CeRhSi2", "space_group": "Cmcm", "property": "electric field gradients and quadrupole couplings", "method": {"name": "r²SCAN", "program": "dft", "known_error": "In our tests on 74 crystals, none a known magnet or with a U, 83 quadrupole couplings lay typically 10% from the measured ones, but small ones can be far off, and in four salts with nearly degenerate d orbitals Fe's Mössbauer splittings were mostly 1.6 to 3 times too large."}, "notes": ["The gradients are for atoms at rest. Vzz is the tensor's principal value of largest size. A site's number counts its element's sites in the structure's order.", "Spin–orbit coupling is left out, which can move the gradients at and beside Ce. In our tests it moved some heavy elements' by next to nothing, and Bi's in Bi₂Se₃ by over half.", "The gradients are those of the magnetic state, whose order, uneven filling of the orbitals or slight distortion can give a site a gradient or an asymmetry that the structure's symmetry forbids. Where it makes a site's atoms differ, the largest is given.", "The remaining notes are on the crystal's structure and ground state.", "r²SCAN leaves the 4f electron of trivalent Ce at the Fermi level, which can make an insulator a metal. A partly filled 4f shell has several states in r²SCAN, and a calculation can end in one that is up to 0.1 eV per atom above the lowest.", "r²SCAN can give a metal moments that are too large, or that the real one lacks, and can choose the wrong order."], "caution": "Some of these results are doubtful; see the notes after them.", "values": {"sites": {"Ce": {"Vzz_1e21_V_per_m2": null}, "Rh": {"Vzz_1e21_V_per_m2": -1.98, "asymmetry": 0.68, "Vzz_axis": "at 15° to its shortest bond (to Si)"}, "Si1": {"Vzz_1e21_V_per_m2": 3.01, "asymmetry": 0.32}, "Si2": {"Vzz_1e21_V_per_m2": -2.43, "asymmetry": 0.36}}}, "structure": {"cell": {"a": 4.236, "b": 16.81, "c": 4.162}, "sites": [["Ce", "4c", 0, 0.1061, 0.25], ["Rh", "4c", 0, 0.3209, 0.25], ["Si", "4c", 0, 0.4615, 0.25], ["Si", "4c", 0, 0.7506, 0.25]], "relaxed_in": "r²SCAN", "starting_structure": "a calculated one from the Materials Project"}, "ground_state": {"method": "r²SCAN", "program": "dft", "energy_above_hull_meV_per_atom": 14, "magnetic_order": "antiferromagnetic"}, "notes_on_the_results": {"notes": ["In 10²¹ V/m², Vzz comes out as −1.25 (asymmetry 0.05) at Ce. That isn't given as a value, since the f shell may be partly filled, and this calculation can't be relied on for which of its orbitals are filled.", "At Rh, a coarser mesh of k-points changes the gradient by 6%.", "By Löwdin's projections, Rh's d orbitals hold 8.39 electrons, and dxy + dx²−y² − (dxz + dyz)/2 − dz² is −0.04, with z along the axis of Vzz. These counts move charge from anions to cations, so they compare only between sites with like neighbours, and to about 0.03 electron. A positive imbalance makes Vzz more positive, but uneven p orbitals, which aren't counted, often outweigh it.", "At Si1 and Si2, a coarser mesh of k-points may change the gradient by up to a quarter, or by 0.04 × 10²¹ V/m² where it is small.", "The remaining notes are on the crystal's structure and ground state.", "Learned potentials relaxed some other structures of this formula and put them higher, and DFT didn't calculate them, so one may still be lower.", "In its magnetic order, a distortion strains the crystal by up to 0.2%, which is averaged out in the structure that is given."]}, "run_times": {"this_property": ["r²SCAN single point with electric field gradients, 2 runs (16 atoms, spin-polarised): 1.8 min (288 k-points) and 3.5 min (600 k-points) on 16 vCPUs (AMD EPYC).", "r²SCAN single point (16 atoms, 288 k-points, spin-polarised): 1.8 min on 16 vCPUs (AMD EPYC).", "Together these used 1.9 vCPU-hours."]}}